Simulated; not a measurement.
{"material": "GaN with Be on 16.7% of the cation sites and Zr on 16.7% of the cation sites, stress-free", "series": ["GaN with 8 X on cation sites and 8 Zr on cation sites, in a cell of 48 formula units, stress-free: the element X changes", "GaN with 8 Be on cation sites and 8 X on cation sites, in a cell of 48 formula units, stress-free: the element X changes", "GaN with n Be on cation sites and n Zr on cation sites, in a cell of 48 formula units, stress-free: the number n changes"], "method": "Plane-wave PAW DFT in our DFT code, with static nuclei, in a neutral periodic cell of 48 formula units, Ga32Be8Zr8N48. Structures were searched with the learned potential PET-MAD, which also proposed the steps, and relaxed on r²SCAN+rVV10's forces at the k-point (¼, ¼, ¼). Values in r²SCAN, PBEsol and LDA are each relaxed again in that functional, on its own lattice, and HSE06's are single points on the r²SCAN+rVV10 structures. Energies, gaps and charges are taken on four k-points that include Γ, after a search for lower electronic states, which also tries spin in the main method, and in the others if the gap is narrow. A gap is between the last filled and the first empty level there, a defect's included. The smooth cutoff is centred at 570 eV, or 510 eV in HSE06. The cell's size and c/a are free, and it keeps its hexagonal or cubic shape. The cations are in one fixed quasi-random arrangement. Coordinations are Hoppe's effective ones, with their weighted bond lengths. The layered structure is the wurtzite's own cell, relaxed with each column's mean buckling held at zero, so it needn't be a minimum. Rock salt and zinc blende have a quasi-random arrangement of their own. Two cells' levels are lined up by the mean electrostatic potential at their N atoms. There is no vibrational, surface or interface energy.", "known_errors": ["The checks against measurements give mean differences, for r²SCAN+rVV10 unless another method is named. Our marks were set beforehand. A value's is in brackets, and changes between compositions or stresses have to be within 50% of their size, with 80% going the right way.", "The lattice constant a, against AlScN and GaScN films: 0.8% off on 13 values (mark 1%); the changes are 31% off; 9 of 9 go the right way. This met our marks.", "The ratio c/a, against AlScN, AlBN, GaScN and ZnMgO films: 0.9% off on 20 values (mark 1.5%); the changes are 33% off; 12 of 12 go the right way. This met our marks.", "The HSE06 gap, against AlScN, AlBN, AlYN and ZnMgO films: 12% off on 13 values (mark 10%); the changes are 39% off; 7 of 8 go the right way. This missed our marks.", "The dopant's share past which rock salt is lower than wurtzite, against where it first appears in films: 33% off on 4 values (mark 25%). This missed our marks. It's 49% against 35 to 40% in AlScN, 37% against 58% in ZnMgO, and 19% against 30% in AlCrN.", "Other dopants weren't checked, nor the effects of vacancies or strain.", "VASP's r²SCAN+rVV10 differs by 1% on 7 energies (of 339 meV per formula unit on average).", "In undoped crystals, on 33 energies (of 350 meV per formula unit on average), the differences from the RPA are 3% for r²SCAN+rVV10, 5% for r²SCAN, 9% for PBEsol, 6% for LDA and 4% for HSE06.", "A doped cell's stress-free phases are searched twice, the second time harder. So a lower form may remain.", "Another quasi-random arrangement of the dopants changed 36 energies between phases by 5% on average, and 27 meV per formula unit at most."], "doubts": ["Some of these results are doubtful; see the notes after them."], "energy_over_the_wurtzite_phase_meV_per_formula_unit": {"layered hexagonal (held flat)": {"r²SCAN+rVV10": 290.8, "r²SCAN": 293.1, "PBEsol": 272.8, "LDA": 283.5, "HSE06": 286.8, "methods_agree_on_the_sign": "yes"}, "rock salt": {"r²SCAN+rVV10": 553.0, "PBEsol": 519.8, "LDA": 526.3, "HSE06": 584.4, "methods_agree_on_the_sign": "yes among these, but there is no value in r²SCAN"}, "zinc blende": {"r²SCAN+rVV10": 25.8, "r²SCAN": 25.9, "PBEsol": 23.2, "LDA": 23.1, "HSE06": 32.2, "methods_agree_on_the_sign": "yes"}}, "lowest_of_these": {"r²SCAN+rVV10": "wurtzite", "r²SCAN": "wurtzite", "PBEsol": "wurtzite", "LDA": "wurtzite", "HSE06": "wurtzite"}, "changes": {"from": "GaN, stress-free", "the layered hexagonal (held flat) phase's energy over the wurtzite phase's, in meV per formula unit": {"r²SCAN+rVV10": -199.4, "r²SCAN": -202.3, "PBEsol": -195.3, "LDA": -203.5, "HSE06": -202.9, "methods_agree_on_the_sign": "yes"}, "the rock salt phase's energy over the wurtzite phase's, in meV per formula unit": {"r²SCAN+rVV10": -338.3, "PBEsol": -340.7, "LDA": -354.3, "HSE06": -370.7, "methods_agree_on_the_sign": "yes among these, but there is no value in r²SCAN"}, "the zinc blende phase's energy over the wurtzite phase's, in meV per formula unit": {"r²SCAN+rVV10": 12.1, "r²SCAN": 11.9, "PBEsol": 11.6, "LDA": 12.3, "HSE06": 13.3, "methods_agree_on_the_sign": "yes"}, "the wurtzite phase's gap, in eV": {"r²SCAN+rVV10": 0.12, "r²SCAN": 0.15, "PBEsol": 0.16, "LDA": 0.02, "HSE06": 0.0, "methods_agree_on_the_sign": "too close to tell"}, "the wurtzite phase's last filled and first empty levels, in eV": {"HSE06": [-0.02, -0.02]}}, "phases": {"wurtzite": {"search": "PET-MAD relaxed 51 starts, of which 51 kept this phase, and r²SCAN+rVV10 refined 3.", "r²SCAN+rVV10": {"a_A": 3.207, "c_A": 5.08, "c_over_a": 1.584, "mean_u": 0.3843, "least_and_most_buckling_of_a_column_A": [0.38, 0.78], "volume_per_cation_site_A3": 22.63, "by_element": {"Ga": {"coordination": 4.0, "bond_A": 1.949, "bader_charge_e": 1.64}, "Be": {"coordination": 3.8, "bond_A": 1.815, "bader_charge_e": 1.73}, "Zr": {"coordination": 4.0, "bond_A": 2.064, "bader_charge_e": 2.3}, "N": {"coordination": 3.9, "bond_A": 1.939, "bader_charge_e": -1.76}}}, "r²SCAN": {"a_A": 3.214, "c_A": 5.092}, "PBEsol": {"a_A": 3.208, "c_A": 5.079}, "LDA": {"a_A": 3.181, "c_A": 5.034}, "gap_eV": {"r²SCAN+rVV10": 2.49, "r²SCAN": 2.51, "PBEsol": 2.05, "LDA": 2.15, "HSE06": 3.26}}, "layered hexagonal (held flat)": {"r²SCAN+rVV10": {"a_A": 3.298, "c_A": 4.775, "c_over_a": 1.448, "mean_u": 0.5, "least_and_most_buckling_of_a_column_A": [0.0, 0.0], "volume_per_cation_site_A3": 22.49, "by_element": {"Ga": {"coordination": 3.5, "bond_A": 1.94, "bader_charge_e": 1.67}, "Be": {"coordination": 3.0, "bond_A": 1.757, "bader_charge_e": 1.74}, "Zr": {"coordination": 4.2, "bond_A": 2.084, "bader_charge_e": 2.31}, "N": {"coordination": 3.3, "bond_A": 1.915, "bader_charge_e": -1.79}}}, "r²SCAN": {"a_A": 3.298, "c_A": 4.819}, "PBEsol": {"a_A": 3.304, "c_A": 4.753}, "LDA": {"a_A": 3.278, "c_A": 4.702}, "gap_eV": {"r²SCAN+rVV10": 1.5, "r²SCAN": 1.56, "PBEsol": 1.16, "LDA": 1.09, "HSE06": 2.24}, "last_filled_and_first_empty_levels'_shifts_from_the_wurtzite_phase_eV": {"HSE06": [0.92, -0.11]}}, "rock salt": {"search": "PET-MAD relaxed 67 starts, of which 59 kept this phase, and r²SCAN+rVV10 refined 5.", "r²SCAN+rVV10": {"a_A": 4.319, "volume_per_cation_site_A3": 20.14, "by_element": {"Ga": {"coordination": 5.0, "bond_A": 2.068, "bader_charge_e": 1.7}, "Zr": {"coordination": 5.6, "bond_A": 2.194, "bader_charge_e": 2.4}, "Be": {"coordination": 3.1, "bond_A": 1.702, "bader_charge_e": 1.72}, "N": {"coordination": 4.1, "bond_A": 1.988, "bader_charge_e": -1.82}}}, "PBEsol": {"a_A": 4.318}, "LDA": {"a_A": 4.28}, "gap_eV": {"r²SCAN+rVV10": 2.53, "PBEsol": 2.07, "LDA": 2.07, "HSE06": 3.27}, "last_filled_and_first_empty_levels'_shifts_from_the_wurtzite_phase_eV": {"HSE06": [-0.01, 0.0]}}, "zinc blende": {"search": "PET-MAD relaxed 51 starts, of which 51 kept this phase, and r²SCAN+rVV10 refined 2.", "r²SCAN+rVV10": {"a_A": 4.491, "volume_per_cation_site_A3": 22.65, "by_element": {"Ga": {"coordination": 4.0, "bond_A": 1.95, "bader_charge_e": 1.62}, "Zr": {"coordination": 4.0, "bond_A": 2.057, "bader_charge_e": 2.27}, "Be": {"coordination": 3.9, "bond_A": 1.818, "bader_charge_e": 1.73}, "N": {"coordination": 3.9, "bond_A": 1.94, "bader_charge_e": -1.75}}}, "r²SCAN": {"a_A": 4.501}, "PBEsol": {"a_A": 4.492}, "LDA": {"a_A": 4.453}, "gap_eV": {"r²SCAN+rVV10": 2.73, "r²SCAN": 2.75, "PBEsol": 2.28, "LDA": 2.34, "HSE06": 3.42}, "last_filled_and_first_empty_levels'_shifts_from_the_wurtzite_phase_eV": {"HSE06": [-0.26, -0.1]}}}, "r²SCAN+rVV10_structure_of_the_wurtzite_phase": {"cell_A": [[9.622, 0.0, 0.0], [0.0, 11.11, 0.0], [0.0, 0.0, 10.16]], "fractional_positions": {"Ga": "0.9896 0.0001 0.9987; 0.1711 0.2379 0.0033; 0.0071 0.1658 0.2519; 0.9959 0.0021 0.5013; 0.1714 0.2395 0.5030; 0.0054 0.1683 0.7508; 0.1819 0.4083 0.7491; 0.0006 0.6719 0.2493; 0.1700 0.9297 0.2474; 0.0034 0.4949 0.5076; 0.9887 0.6674 0.7503; 0.1762 0.9431 0.7512; 0.3306 0.1656 0.2523; 0.4956 0.4007 0.2500; 0.4980 0.2382 0.5197; 0.3408 0.4932 0.9970; 0.5077 0.7680 0.9880; 0.4927 0.9323 0.2488; 0.5020 0.7630 0.5129; 0.4897 0.9263 0.7561; 0.8291 0.2344 0.9982; 0.6611 0.1563 0.2495; 0.6616 0.9967 0.4998; 0.8311 0.2436 0.5051; 0.6662 0.1590 0.7489; 0.8237 0.4118 0.7502; 0.6596 0.5062 0.9901; 0.8325 0.9229 0.2428; 0.6655 0.4993 0.5140; 0.8293 0.7536 0.5031; 0.6597 0.6681 0.7585; 0.8274 0.9167 0.7627", "Be": "0.1729 0.4039 0.2537; 0.3362 0.0063 0.9992; 0.3404 0.0115 0.5075; 0.3286 0.1616 0.7500; 0.5025 0.4176 0.7567; 0.3501 0.6587 0.7622; 0.6655 0.9920 0.0014; 0.8286 0.7612 0.9991", "Zr": "0.0028 0.4977 0.9889; 0.1660 0.7627 0.9623; 0.1719 0.7627 0.5187; 0.4977 0.2376 0.9681; 0.3275 0.6635 0.2293; 0.3376 0.4930 0.5035; 0.8372 0.4105 0.2499; 0.6693 0.6743 0.2381", "N": "0.0001 0.0036 0.1903; 0.1658 0.2576 0.1948; 0.9981 0.1670 0.4421; 0.1605 0.4091 0.4328; 0.9955 0.9999 0.6923; 0.1769 0.2438 0.6925; 0.9995 0.1679 0.9411; 0.1801 0.4068 0.9383; 0.0153 0.5019 0.1932; 0.1568 0.7607 0.1815; 0.9989 0.6653 0.4450; 0.1713 0.9300 0.4415; 0.0010 0.4962 0.7025; 0.1721 0.7511 0.7247; 0.9763 0.6745 0.9411; 0.1725 0.9405 0.9416; 0.3302 0.0062 0.1760; 0.5004 0.2425 0.1819; 0.3374 0.1594 0.4429; 0.5136 0.4045 0.4411; 0.3363 0.0143 0.6780; 0.4950 0.2540 0.7131; 0.3213 0.1506 0.9279; 0.5029 0.4226 0.9290; 0.3261 0.4804 0.1962; 0.4963 0.7647 0.1849; 0.3393 0.6714 0.4361; 0.4882 0.9235 0.4422; 0.3429 0.5070 0.7021; 0.4877 0.7480 0.7022; 0.3467 0.6623 0.9483; 0.4957 0.9325 0.9458; 0.6645 0.9968 0.1807; 0.8318 0.2371 0.1908; 0.6653 0.1642 0.4426; 0.8328 0.4167 0.4524; 0.6650 0.9950 0.6881; 0.8333 0.2473 0.6937; 0.6776 0.1418 0.9397; 0.8215 0.4068 0.9481; 0.6566 0.4940 0.1867; 0.8447 0.7565 0.1797; 0.6628 0.6667 0.4448; 0.8316 0.9159 0.4364; 0.6568 0.4976 0.7021; 0.8269 0.7502 0.6907; 0.6762 0.6761 0.9535; 0.8239 0.9104 0.9508"}}, "notes_on_the_results": {"doubts": ["In r²SCAN, the rock salt phase distorted past our own limit of 0.40 Å rms. It ended 0.67 Å rms from that lattice's sites.", "In the r²SCAN+rVV10 relaxation's own k-point and electronic state, the zinc blende phase lies at 22.6 meV per formula unit, and not 25.8."]}, "run_times": ["one phase's search with PET-MAD, and its r²SCAN+rVV10 relaxations in our DFT code, 6 runs (96 atoms): 108 to 488 s each on 8 vCPUs (AMD EPYC 9755, Intel Xeon).", "one route's r²SCAN+rVV10 relaxations and elastic bands in our DFT code, with starts and steps from PET-MAD (96 atoms): 1,188 s on 8 vCPUs (AMD EPYC 9755).", "r²SCAN+rVV10 single points in our DFT code, with a search for lower electronic states and Bader charges (96 atoms): 954 s on 8 vCPUs (AMD EPYC 9755).", "the phases, bands and saddle relaxed again in r²SCAN, in our DFT code, with steps from PET-MAD (96 atoms): 982 s on 8 vCPUs (AMD EPYC 9755).", "r²SCAN single points in our DFT code, with a search for lower electronic states (96 atoms): 325 s on 8 vCPUs (AMD EPYC 9755).", "the phases, bands and saddle relaxed again in PBEsol, in our DFT code, with steps from PET-MAD (96 atoms): 505 s on 8 vCPUs (AMD EPYC 9755).", "PBEsol single points in our DFT code, with a search for lower electronic states (96 atoms): 90 s on 8 vCPUs (AMD EPYC 9755).", "the phases, bands and saddle relaxed again in LDA, in our DFT code, with steps from PET-MAD (96 atoms): 575 s on 8 vCPUs (AMD EPYC 9755).", "LDA single points in our DFT code, with a search for lower electronic states (96 atoms): 90 s on 8 vCPUs (AMD EPYC 9755).", "HSE06 single points in our DFT code, with a search for lower electronic states (96 atoms): 40 s on one H100."]}